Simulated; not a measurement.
{"formula": "TiRh3Al2", "space_group": "P4/mmm", "property": "electric field gradients and quadrupole couplings", "method": {"name": "r²SCAN", "program": "dft", "known_error": "In our tests on 74 crystals, 83 quadrupole couplings of various elements lay typically 10% from the measured ones, and within 25% four times in five, though small ones can be far off."}, "notes": ["The gradients are for atoms at rest. Vzz is the tensor's principal value of largest size. A coupling is the size of eQVzz/h, for the isotope's tabulated quadrupole moment Q (Stone, IAEA, INDC(NDS)-0833, 2021). A site's number counts its element's sites in the structure's order."], "caution": "Some of these results are doubtful; see the notes after them.", "values": {"sites": {"Ti": {"Vzz_1e21_V_per_m2": 1.38, "asymmetry": 0.0, "isotope": "49Ti", "quadrupole_coupling_size_MHz": 8.25, "highest_NQR_line_MHz": 1.77}, "Rh1": {"Vzz_1e21_V_per_m2": -2.39, "asymmetry": 0.0}, "Rh2": {"Vzz_1e21_V_per_m2": -2.07, "asymmetry": 0.0}, "Al": {"Vzz_1e21_V_per_m2": -0.36, "asymmetry": 0.0, "Vzz_axis": "along c (towards a neighbouring Al)", "isotope": "27Al", "quadrupole_coupling_size_MHz": 1.29, "highest_NQR_line_MHz": 0.387}}}, "structure": {"cell": {"a": 3.06, "c": 8.851}, "sites": [["Ti", "1a", 0, 0, 0], ["Rh", "1d", 0.5, 0.5, 0.5], ["Rh", "2h", 0.5, 0.5, 0.1679], ["Al", "2g", 0, 0, 0.3381]], "relaxed_in": "r²SCAN", "starting_structure": "a calculated one from the Alexandria database"}, "ground_state": {"method": "r²SCAN", "program": "dft", "energy_above_hull_meV_per_atom": 65, "magnetic_order": "none"}, "notes_on_the_results": {"notes": ["By Löwdin's projections, Al's p orbital along the axis of Vzz holds 0.79 electrons, and the two across it 0.74 each on average. These counts move charge from anions to cations, so they compare only between sites with like neighbours, and to about 0.03 electron. In our tests an imbalance of under 0.2 electron followed the gradient poorly.", "At Ti, Rh1 and Rh2, a coarser mesh of k-points may change the gradient by up to a quarter, or by 0.04 × 10²¹ V/m² where it is small."]}, "run_times": {"this_property": ["r²SCAN single point with electric field gradients (6 atoms, 4,704 k-points): 9 s on 16 vCPUs (AMD EPYC).", "r²SCAN single point with electric field gradients (6 atoms, 2,250 k-points): 19 s on 4 vCPUs (AMD EPYC).", "r²SCAN single point (6 atoms, 1,024 k-points): 12 s on 4 vCPUs (AMD EPYC).", "Together these used 4.5 vCPU-minutes."]}}